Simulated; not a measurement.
{"formula": "Cs2Sb", "space_group": "Pnma", "property": "relaxed structure and ground state", "method": {"name": "rVV10", "program": "VASP 6.6.1", "in_general": "The crystal is relaxed with density functional theory in VASP, a plane-wave PAW code, using rVV10, a nonlocal van der Waals functional, with spin. DFT starts from a learned potential's guess (PET-MAD or PET-OMat) where that lies near the starting structure, and from the starting structure too where the guess goes far. A few collinear magnetic orders are tried wherever a moment survives, and the relaxation keeps the starting symmetry unless such an order lowers it. All this is at 0 K, for perfectly ordered crystals, without zero-point energy, spin–orbit coupling or a Hubbard U. VASP gives the energies, forces and stresses, and our own optimiser moves the atoms and the cell, with the stress corrected for the finite cutoff."}, "values": {"volume_Å3_per_atom": 48.36, "density_g_per_cm3": 4.44, "formation_energy_eV_per_atom": -0.499, "band_gap_eV": 0.16, "least_direct_gap_eV": 0.29, "magnetic_order": "none"}, "structure": {"cell": {"a": 16.195, "b": 6.372, "c": 11.248}, "sites": [["Cs", "4c", 0.0024, 0.25, 0.1729], ["Cs", "4c", 0.2029, 0.25, 0.9126], ["Cs", "4c", 0.2526, 0.25, 0.2454], ["Cs", "4c", 0.4402, 0.25, 0.9185], ["Sb", "4c", 0.1658, 0.25, 0.57], ["Sb", "4c", 0.3497, 0.25, 0.5969]], "relaxed_in": "rVV10", "starting_structure": "a measured one from the Crystallography Open Database", "before_relaxation": {"space_group": "Pnma", "cell": {"a": 15.985, "b": 6.319, "c": 10.995}, "sites": [["Cs", "4c", 0.0065, 0.25, 0.1743], ["Cs", "4c", 0.2044, 0.25, 0.9059], ["Cs", "4c", 0.2561, 0.25, 0.2398], ["Cs", "4c", 0.4393, 0.25, 0.9136], ["Sb", "4c", 0.1618, 0.25, 0.5629], ["Sb", "4c", 0.3436, 0.25, 0.5916]]}}, "measured": ["Measured at an unlisted temperature: a = 15.985 Å, b = 6.319 Å and c = 10.995 Å (Hirschle and Röhr, Zeitschrift für anorganische und allgemeine Chemie 626, 1992, 2000; COD 1526333). The relaxed volume is 4.5% larger. In the measured cell, the relaxed fractional coordinates put every atom within 0.12 Å of its measured place."], "notes_on_the_results": {"notes": ["Relaxed Cs₂Sb: space group Pnma, 24 atoms in the primitive cell, 48.36 Å³ per atom, 4.44 g/cm³", "Neighbours: Cs1 has 3 Sb (1 at 3.92 and 2 at 4.08 Å) and 8 Cs at 4.13 to 4.70 Å. Cs2 has 7 Cs (4 at 3.77 to 3.84 and 3 at 4.37 to 4.70 Å) and 6 Sb (3 at 3.90, 2 at 4.22 and 1 at 4.27 Å). Cs3 has 5 Cs at 3.77 to 4.15 Å and 6 Sb at 3.91 to 4.26 Å. Cs4 has 4 Sb (1 at 3.66, 1 at 3.90 and 2 at 4.00 Å) and 9 Cs at 3.84 to 4.87 Å. Sb1 has 1 Sb at 2.99 Å and 9 Cs at 3.66 to 4.22 Å. Sb2 has 1 Sb at 2.99 Å and 10 Cs at 3.90 to 4.27 Å.", "DFT ends in this structure both from the starting structure and from a learned potential's guess.", "Formation energy: −0.499 eV per atom, from bcc Cs (space group Im-3m) and rhombohedral Sb (space group R-3m).", "Magnetism: no moments survive from a start with parallel spins.", "Band gap (rVV10): 0.16 eV, indirect, from a point near k = (0.35, 0.34, 0) to Γ. The least direct gap is 0.29 eV, at Γ. Here k is in the reciprocal axes of the conventional cell."]}, "run_times": {"this_calculation": ["VASP, rVV10 single point, 2 runs (24 atoms, 6 k-points, spin-polarised, light settings): 3.0 to 4.6 min each on 32 vCPUs (AMD EPYC).", "The learned potential PET-OMat, finite-difference Hessian to precondition DFT's relaxation, 3 runs (24 atoms): 10 to 15 s each on 4 vCPUs (AMD EPYC), summing to 38 s.", "VASP, rVV10 relaxation, 3 runs (24 atoms): from 9.7 min (6 k-points, 4 steps) to 49 min (24 k-points, 8 steps) on 32 vCPUs, summing to 71 min.", "VASP, rVV10 single point with band energies (24 atoms, 24 k-points, bands at 99 k-points): 29 min on 32 vCPUs (AMD EPYC).", "Together these used 58 vCPU-hours."]}}